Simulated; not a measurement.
{"formula": "Zr6CrRu5", "space_group": "Immm", "property": "relaxed structure and formation energy", "method": {"name": "r²SCAN", "program": "dft", "known_error": "On magnetic metals in our tests, it missed measured formation enthalpies by 0.08 eV per atom and volumes by 2% on average. Its competing phases and elements may have used any of our builds. Put on one zero, their energies agreed within 0.13 meV per atom in nine of ten, but about one magnetic run in fifty ended in another state."}, "notes": ["A learned potential took the relaxation's first steps, and DFT finished it. No distortion of lower symmetry was looked for, except any that an order of spins or orbitals brings, so the crystal may be unstable against one.", "The hull is built from a list of measured and predicted phases of these elements, in the same method. Most of those were relaxed by a learned potential and then loosely by DFT, which in a few left the potential's cell as it was.", "In our tests the cohesive energies of 22 transition metals missed by 0.4 eV per atom on average, and a compound carries its elements' errors in proportion.", "The states at the Fermi level are averaged over about 0.1 eV.", "A label such as Zr1 counts that element's sites, in the structure's order.", "Our list of phases has no other structure of this formula, so none was compared.", "r²SCAN puts the magnetic metals Cr, Fe and Co too low in energy beside many of their compounds, so one that has been made can seem unstable, most of all where that element is among its competing phases. In our tests, the formation energies of CoSb, Co₂P, Zr₂Co, HfCo₂, FeGe, FeSi and Cr₃Si lay about 0.1 to 0.2 eV per atom above measured ones, but those of Pt's alloys with Cr or Fe (CrPt₃, FePt, FePt₃ and Fe₃Pt) lay about as far below.", "r²SCAN can give a metal moments that are too large, or that the real one lacks, and can choose the wrong order."], "structure": {"cell": {"a": 4.616, "b": 6.543, "c": 13.852}, "sites": [["Zr", "4g", 0, 0.2535, 0], ["Zr", "8l", 0, 0.2478, 0.332], ["Cr", "2b", 0, 0.5, 0.5], ["Ru", "2c", 0.5, 0.5, 0], ["Ru", "4i", 0, 0, 0.1646], ["Ru", "4j", 0.5, 0, 0.3328]], "relaxed_in": "r²SCAN", "before_relaxation": {"source": "a calculated one from the Alexandria database", "space_group": "Immm", "cell": {"a": 4.622, "b": 6.54, "c": 13.885}, "sites": [["Zr", "4g", 0, 0.2475, 0], ["Zr", "8l", 0, 0.2513, 0.3345], ["Cr", "2b", 0, 0.5, 0.5], ["Ru", "2c", 0.5, 0.5, 0], ["Ru", "4i", 0, 0, 0.1669], ["Ru", "4j", 0.5, 0, 0.333]]}}, "values": {"formation_energy_eV_per_atom": -0.556, "energy_above_hull_meV_per_atom": 44, "cohesive_energy_eV_per_atom": 6.31, "band_gap_eV": 0.0, "states_at_fermi_level_per_eV_per_atom": 0.46, "unenhanced_sommerfeld_coefficient_mJ_per_K2_per_mol_of_atoms": 1.08, "density_g_per_cm3": 8.77, "volume_Å3_per_atom": 17.43, "magnetic_order": "ferromagnetic", "kind_of_order_is_decided_in_this_method": true, "net_moment_μB_per_formula_unit": 1.96, "dimensions_of_bonding": 3, "is_polar": false, "nearest_neighbours_Å": {"Zr–Ru": 2.82, "Zr–Cr": 2.84}, "neighbours": {"Zr1": "6 Ru at 2.82 Å, 2 Cr at 2.84 Å and 6 Zr (1 at 3.23, 4 at 3.28 and 1 at 3.32 Å)", "Zr2": "7 Ru (3 at 2.82, 1 at 2.83 and 3 at 2.84 Å), 1 Cr at 2.85 Å and 6 Zr (3 at 3.24, 2 at 3.28 and 1 at 3.30 Å)", "Cr": "8 Zr (4 at 2.84 and 4 at 2.85 Å) and 6 Ru (4 at 3.24 and 2 at 3.27 Å)", "Ru1": "8 Zr (4 at 2.82 and 4 at 2.84 Å), 4 Ru at 3.27 Å and 2 Cr at 3.27 Å", "Ru2": "8 Zr (2 at 2.82, 2 at 2.83 and 4 at 2.84 Å), 2 Cr at 3.24 Å and 4 Ru (2 at 3.27 and 2 at 3.28 Å)", "Ru3": "8 Zr at 2.82 Å and 6 Ru (4 at 3.27 and 2 at 3.28 Å)"}, "lowest_mixture_of_other_formulas": [{"formula": "ZrRu", "space_group": "Pm-3m", "share_of_atoms": 0.833, "formation_energy_eV_per_atom": -0.72, "structure_is_from": "the Materials Project"}, {"formula": "Cr", "share_of_atoms": 0.083}, {"formula": "Zr", "share_of_atoms": 0.083}], "energy_above_that_mixture_meV_per_atom": 44}, "notes_on_the_results": {"notes": ["The formation energy is relative to ω-Zr (lower in r²SCAN than its usual form), antiferromagnetic bcc Cr and hcp Ru."]}, "run_times": {"relaxation_and_ground_state": ["The learned potential PET-OMat, first guess at the structure, which DFT may not use (12 atoms): 9 s on 4 vCPUs (AMD EPYC).", "r²SCAN single point, 3 runs (12 atoms): from 14 s (192 k-points, light settings) to 26 s (192 k-points, spin-polarised, light settings) on 4 vCPUs (AMD EPYC), summing to 57 s.", "r²SCAN single point, 13 runs: from 7 s (12 atoms, 240 k-points, spin-polarised, light settings) to 3.5 min (24 atoms, 288 k-points, spin-polarised) on 16 vCPUs (AMD EPYC), summing to 12 min.", "r²SCAN relaxation, 5 runs: from 14 s (12 atoms, 200 k-points, 6 steps) to 5.5 min (48 atoms, 144 k-points, spin-polarised, 4 steps) on 16 vCPUs (AMD EPYC), summing to 11 min.", "r²SCAN single point with band energies (12 atoms, 576 k-points, bands at 175 k-points, spin-polarised): 41 s on 16 vCPUs (AMD EPYC).", "Together these used 6.3 vCPU-hours."]}}